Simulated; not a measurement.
{"formula": "BaAgIn", "space_group": "Pnma", "property": "orbital make-up of the electronic states", "method": {"name": "r²SCAN, with Löwdin's projections of the states", "program": "our DFT code", "known_error": "In our tests on 61 crystals, our DFT code and VASP agreed within 0.05 eV on a centre and 1 point on a share nine times in ten, but another choice of orbitals often changes a share by 10 to 60% of itself, and typically moves a centre by 0.1 eV, or by 0.3 for an early metal's d and 0.7 for a metal's p."}, "notes": ["Our DFT code projects the states on free atoms' orbitals, made orthogonal by Löwdin's method, and our own script averages over energy, so counts and shares are approximate.", "A shell's centre is the mean energy of the middle 80% of its filled states, over all its element's atoms, and its marks are the means around their 10% and 90% points. Its count includes its share of the bonds, so a formally empty shell has one too.", "Energies are from the Fermi level, and states are counted down to −12 eV, or −17 for Ba 5p, In 5s and In 5p. A shell may have gaps between its marks, so its centre is a mean and needn't be a level. Weight in a distant band can pull a mark far out, and the centre too.", "Densities of states are of both spins, and are converged to about 5%, except beside narrow peaks and in dips. Those at the Fermi level are averaged over about 0.1 eV, so beside a steep edge they take in its tail.", "The rest of the states lies in shells that aren't named, such as most elements' outer s, or in no orbital, as between the atoms. Most metals' empty p shells aren't projected on, so their neighbours' counts and shares take in part of that weight.", "The empty d shell of Ba is projected on for the shares, and not for the counts.", "The d shell of Ba is wide enough to take in part of the neighbours' states, so its weight at the Fermi level can be too high.", "These states are calculated without spin–orbit coupling, which would split Ba 5p and In 5p."], "structure": {"cell": {"a": 8.101, "b": 5.105, "c": 8.632}, "sites": [["Ba", "4c", 0.0315, 0.25, 0.18], ["Ag", "4c", 0.298, 0.25, 0.8849], ["In", "4c", 0.1525, 0.25, 0.5683]], "relaxed_in": "r²SCAN", "starting_structure": "a calculated one from the Alexandria database"}, "values": {"filled_shells": {"Ba 5p": {"electrons_per_atom": 6.0, "centre_eV": -14.2, "lower_mark_eV": -14.5, "upper_mark_eV": -14.0}, "Ag 4d": {"electrons_per_atom": 9.8, "centre_eV": -5.05, "lower_mark_eV": -5.5, "upper_mark_eV": -4.6}, "In 5s": {"electrons_per_atom": 1.6, "centre_eV": -5.38, "lower_mark_eV": -6.8, "upper_mark_eV": -2.1}, "In 5p": {"electrons_per_atom": 2.8, "centre_eV": -1.8, "lower_mark_eV": -5.9, "upper_mark_eV": -0.4}}, "states_at_the_fermi_level_per_eV_per_atom": 0.31, "mean_states_per_eV_per_atom_in_ranges_from_the_fermi_level": {"−1.5 to 0 eV": 0.49, "−0.3 to 0 eV": 0.24, "0 to 0.3 eV": 0.55, "0 to 1.5 eV": 0.65}, "shares_at_the_fermi_level_percent": {"In 5p": 43, "Ba 5d": 37, "In 5s": 3, "Ag 4d": 3, "the rest": 14}, "states_at_the_fermi_level_per_eV_per_atom_of_its_element": {"Ba 5d": 0.34, "Ag 4d": 0.026, "In 5s": 0.032, "In 5p": 0.4}}, "ground_state": {"method": "r²SCAN", "program": "our DFT code", "energy_above_hull_meV_per_atom": 46, "magnetic_order": "none"}, "notes_on_the_results": {"notes": ["Within 1.5 eV of the Fermi level the density of states, per eV and atom and averaged over about 0.1 eV, is highest (1.19) at +1.35 eV. Within 1.5 eV of the Fermi level it is lowest (0.23) at −0.10 eV."]}, "run_times": {"this_property": ["Our DFT code, r²SCAN single point with density of states, 2 runs (12 atoms, 140 k-points, 832-point k-mesh for the density of states): 65 to 88 s each on 16 vCPUs (Intel Xeon).", "Of these, the runs added for the analysis of the shells (methods run: r²SCAN) used 23 vCPU-minutes.", "Of these, the runs added for the analysis of the Fermi level (methods run: r²SCAN) used 17 vCPU-minutes.", "A calculation may also rest on runs that weren't added for it."]}}